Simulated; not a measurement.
{"formula": "ZrCrP", "space_group": "P4/nmm", "property": "orbital make-up of the electronic states", "method": {"name": "r²SCAN, with Löwdin's projections of the states", "program": "our DFT code", "known_error": "In our tests on 61 crystals, our DFT code and VASP agreed within 0.05 eV on a centre and 1 point on a share nine times in ten, but another choice of orbitals often changes a share by 10 to 60% of itself, and typically moves a centre by 0.1 eV, or by 0.3 for an early metal's d and 0.7 for a metal's p."}, "notes": ["Our DFT code projects the states on free atoms' orbitals, made orthogonal by Löwdin's method, and our own script averages over energy, so counts and shares are approximate.", "A shell's centre is the mean energy of the middle 80% of its filled states, over all its element's atoms, and its marks are the means around their 10% and 90% points. Its count includes its share of the bonds, so a formally empty shell has one too.", "Energies are from the Fermi level, and states are counted down to −17 eV. A shell may have gaps between its marks, so its centre is a mean and needn't be a level. Weight in a distant band can pull a mark far out, and the centre too.", "Densities of states are of both spins, and are converged to about 5%, except beside narrow peaks and in dips. Those at the Fermi level are averaged over about 0.1 eV, so beside a steep edge they take in its tail.", "The rest of the states lies in shells that aren't named, such as most elements' outer s, or in no orbital, as between the atoms. Most metals' empty p shells aren't projected on, so their neighbours' counts and shares take in part of that weight.", "The remaining notes are on the crystal's structure and ground state.", "r²SCAN puts the magnetic metals Cr, Fe and Co too low in energy beside many of their compounds, so one that has been made can seem unstable, most of all where that element is among its competing phases.", "r²SCAN can give a metal moments that are too large, or that the real one lacks, and can choose the wrong order.", "r²SCAN's large moments on Cr made several metals' volumes over 5% too large in our tests."], "caution": "The crystal's structure or ground state is in some doubt; see the notes after the results.", "structure": {"origin_choice": 2, "cell": {"a": 3.669, "c": 6.879}, "sites": [["Zr", "2c", 0.25, 0.25, 0.3503], ["Cr", "2a", 0.75, 0.25, 0], ["P", "2c", 0.25, 0.25, 0.7556]], "relaxed_in": "r²SCAN", "starting_structure": "a calculated one from the Alexandria database"}, "values": {"filled_shells": {"Zr 4d": {"electrons_per_atom": 3.2, "centre_eV": -2.72, "lower_mark_eV": -7.3, "upper_mark_eV": -0.6}, "Cr 3d": {"electrons_per_atom": 5.1, "centre_eV": -2.49, "lower_mark_eV": -5.2, "upper_mark_eV": -0.8}, "P 3p": {"electrons_per_atom": 3.8, "centre_eV": -4.77, "lower_mark_eV": -6.3, "upper_mark_eV": -2.5}}, "states_at_the_fermi_level_per_eV_per_atom": 0.47, "mean_states_per_eV_per_atom_in_ranges_from_the_fermi_level": {"−1.5 to 0 eV": 0.56, "−0.3 to 0 eV": 0.4, "0 to 0.3 eV": 0.52, "0 to 1.5 eV": 0.69}, "shares_at_the_fermi_level_percent": {"Zr 4d": 45, "Cr 3d": 41, "P 3p": 7, "the rest": 8}, "states_at_the_fermi_level_per_eV_per_atom_of_its_element": {"Zr 4d": 0.63, "Cr 3d": 0.57, "P 3p": 0.097}}, "ground_state": {"method": "r²SCAN", "program": "our DFT code", "energy_above_hull_meV_per_atom": 33, "magnetic_order": "antiferromagnetic"}, "notes_on_the_results": {"notes": ["Within 1.5 eV of the Fermi level the density of states, per eV and atom and averaged over about 0.1 eV, is highest (1.02) at +0.85 eV. Within 1.5 eV of the Fermi level it is lowest (0.39) at −0.30 eV.", "The remaining notes are on the crystal's structure and ground state.", "The crystal's relaxation began in space group C2/m with 6 atoms in the primitive cell, and ended within 0.03 Å of the higher symmetry of space group P4/nmm.", "Another structure of this formula, one from the Materials Project in space group Pnma, lies 12 meV per atom below the crystal."]}, "run_times": {"this_property": ["Our DFT code, r²SCAN single point with density of states (6 atoms, 500 k-points, 3,240-point k-mesh for the density of states, spin-polarised): 36 s on 16 vCPUs (AMD EPYC)."]}}